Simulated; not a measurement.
{"formula": "Ba3FeSb2O9", "space_group": "C2/m", "property": "electric field gradients and quadrupole couplings", "method": {"name": "r²SCAN+U (U = 2.5 eV on Fe)", "program": "dft", "known_error": "In our tests on 74 crystals, none a known magnet or with a U, 83 quadrupole couplings lay typically 10% from the measured ones, but small ones can be far off, and in four salts with nearly degenerate d orbitals Fe's Mössbauer splittings were mostly 1.6 to 3 times too large."}, "notes": ["The gradients are for atoms at rest. Vzz is the tensor's principal value of largest size. A coupling is the size of eQVzz/h, for the isotope's tabulated quadrupole moment Q (Stone, IAEA, INDC(NDS)-0833, 2021). A site's number counts its element's sites in the structure's order.", "Spin–orbit coupling is left out, which can move the gradients at and beside Sb. In our tests it moved some heavy elements' by next to nothing, and Bi's in Bi₂Se₃ by over half.", "The gradients are those of the magnetic state, whose order, uneven filling of the orbitals or slight distortion can give a site a gradient or an asymmetry that the structure's symmetry forbids. Where it makes a site's atoms differ, the largest is given. An NQR line leaves out the hyperfine field of that order, which would split it.", "The remaining notes are on the crystal's structure and ground state.", "r²SCAN+U can choose the wrong magnetic order, or give one to a crystal that really has none.", "With a U, an order of the d orbitals can distort a crystal far more than it really does."], "caution": "The crystal's structure or ground state is in some doubt; see the notes after the results.", "values": {"sites": {"Ba1": {"Vzz_1e21_V_per_m2": -4.55, "asymmetry": 0.11, "isotope": "137Ba", "quadrupole_coupling_size_MHz": 26.0, "highest_NQR_line_MHz": 13.0}, "Ba2": {"Vzz_1e21_V_per_m2": 3.06, "asymmetry": 0.07, "isotope": "137Ba", "quadrupole_coupling_size_MHz": 17.5, "highest_NQR_line_MHz": 8.73}, "Fe": {"Vzz_1e21_V_per_m2": 16.2, "asymmetry": 0.08}, "Sb": {"Vzz_1e21_V_per_m2": 4.67, "asymmetry": 0.52, "Vzz_axis": "at 61° to its shortest bond (to O)", "isotope": "121Sb", "quadrupole_coupling_size_MHz": 61.3, "highest_NQR_line_MHz": 17.6}, "O1": {"Vzz_1e21_V_per_m2": 13.6, "asymmetry": 0.02, "isotope": "17O", "quadrupole_coupling_size_MHz": 8.43, "highest_NQR_line_MHz": 2.53}, "O2": {"Vzz_1e21_V_per_m2": 13.8, "asymmetry": 0.01, "isotope": "17O", "quadrupole_coupling_size_MHz": 8.53, "highest_NQR_line_MHz": 2.56}, "O3": {"Vzz_1e21_V_per_m2": 10.4, "asymmetry": 0.0, "isotope": "17O", "quadrupole_coupling_size_MHz": 6.46, "highest_NQR_line_MHz": 1.94}, "O4": {"Vzz_1e21_V_per_m2": 10.6, "asymmetry": 0.03, "isotope": "17O", "quadrupole_coupling_size_MHz": 6.55, "highest_NQR_line_MHz": 1.96}}}, "structure": {"cell": {"a": 9.984, "b": 5.827, "c": 7.146, "beta": 91.21}, "sites": [["Ba", "2a", 0, 0, 0], ["Ba", "4i", 0.3345, 0, 0.3441], ["Fe", "2c", 0, 0, 0.5], ["Sb", "4i", 0.3315, 0, 0.8292], ["O", "2b", 0, 0.5, 0], ["O", "4e", 0.25, 0.25, 0], ["O", "4i", 0.1654, 0, 0.6781], ["O", "8j", 0.09, 0.2586, 0.3211]], "relaxed_in": "r²SCAN+U (U = 2.5 eV on Fe)", "starting_structure": "a calculated one from the Alexandria database"}, "ground_state": {"method": "r²SCAN+U", "program": "dft", "energy_above_hull_meV_per_atom": 13, "magnetic_order": "antiferromagnetic"}, "notes_on_the_results": {"notes": ["By Löwdin's projections, Sb's p orbital along the axis of Vzz holds 0.59 electrons, and the two across it 0.60 each on average. These counts move charge from anions to cations, so they compare only between sites with like neighbours, and to about 0.03 electron. In our tests an imbalance of under 0.2 electron followed the gradient poorly.", "At Ba1, Ba2, Fe, O1, O2, O3 and O4, a coarser mesh of k-points may change the gradient by up to a quarter, or by 0.04 × 10²¹ V/m² where it is small.", "The remaining notes are on the crystal's structure and ground state.", "The crystal's relaxation began in space group P-3m1 with 15 atoms in the primitive cell, and didn't keep that symmetry.", "The electrons with a U may settle in several states, and this is the lowest that a search found in this cell.", "The ground state's Fermi level lies about 0.5 eV above a gap of about 0.9 eV, with 2 electrons between them for every 30 atoms.", "The crystal comes out as a metal with its U, which suits insulators: a U favours moments, and an order of charges or orbitals that would open a gap can be missed."]}, "run_times": {"this_property": ["r²SCAN+U single point with electric field gradients, 2 runs (30 atoms, spin-polarised): 1.7 min (160 k-points) and 3.8 min (288 k-points) on 16 vCPUs (AMD EPYC).", "r²SCAN+U single point (30 atoms, 256 k-points, spin-polarised): 5.6 min on 16 vCPUs (AMD EPYC).", "Together these used 2.9 vCPU-hours."]}}